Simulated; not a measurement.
{"formula": "ZrZn2Sn", "space_group": "P4/mmm", "property": "Mössbauer parameters", "of": {"nucleus": "119Sn"}, "method": {"name": "r²SCAN", "program": "dft", "known_error": "In our tests its isomer shifts missed 27 measured ones by 0.12 mm/s on average, and its splittings were typically a quarter off, and too large for tin(II)."}, "notes": ["The parameters are for atoms at rest. Velocities are for the γ ray of 23.87 keV. The splitting has the sign of eQVzz, for the excited level's tabulated quadrupole moment Q of −132 mb (Stone, IAEA, INDC(NDS)-0833, 2021).", "The isomer shift is against CaSnO₃ or SnO₂, from the density at the nucleus by a straight line that is fitted to the measured shifts of 27 sites. How well it ranks similar crystals hasn't been tested.", "Spin–orbit coupling is left out, which can move the gradients at and beside Sn. In our tests it moved some heavy elements' by next to nothing, and Bi's in Bi₂Se₃ by over half."], "structure": {"cell": {"a": 4.169, "c": 4.171}, "sites": [["Zr", "1a", 0, 0, 0], ["Zn", "2e", 0, 0.5, 0.5], ["Sn", "1c", 0.5, 0.5, 0]], "relaxed_in": "r²SCAN", "starting_structure": "a calculated one from the Alexandria database"}, "values": {"sites": {"Sn": {"isomer_shift_mm_per_s": 1.78, "quadrupole_splitting_mm_per_s": -1.59, "Vzz_1e21_V_per_m2": 19.1, "asymmetry": 0, "Vzz_axis": "along c"}}}, "ground_state": {"method": "r²SCAN", "program": "dft", "energy_above_hull_meV_per_atom": 0, "magnetic_order": "none"}, "notes_on_the_results": {"notes": ["By Löwdin's projections, Sn's valence shell holds 1.49 s and 3.40 p electrons, of which the p orbital along the axis of Vzz holds 1.09 electrons, and the two across it 1.16 each on average. These counts move charge from anions to cations, so they compare only between sites with like neighbours, and to about 0.03 electron. In our tests an imbalance of under 0.2 electron followed the gradient poorly. In a few test crystals an s electron was worth about +3.6 mm/s of shift, and a p electron −0.4."]}, "run_times": {"this_property": ["r²SCAN single point with electric field gradients (4 atoms, 13,718 k-points): 15 s on 16 vCPUs (AMD EPYC).", "r²SCAN single point with electric field gradients (4 atoms, 5,200 k-points): 13 s on 4 vCPUs (AMD EPYC).", "r²SCAN single point (4 atoms, 2,662 k-points): 21 s on 4 vCPUs (AMD EPYC).", "Together these used 6.3 vCPU-minutes."]}}